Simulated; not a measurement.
{"formula": "BiZn2IrO8", "space_group": "Cmmm", "property": "electric field gradients and quadrupole couplings", "method": {"name": "r²SCAN", "program": "dft", "known_error": "These runs use's own PAW data, which differ from the ground state's."}, "notes": ["Spin–orbit coupling is left out, which can move the gradients at and beside Bi and Ir. In our tests it moved some heavy elements' by next to nothing, and Bi's in Bi₂Se₃ by over half."], "caution": "Some of these results are doubtful; see the notes after them.", "structure": {"cell": {"a": 6.494, "b": 6.622, "c": 6.436}, "sites": [["Bi", "2a", 0, 0, 0], ["Zn", "4l", 0, 0.5, 0.249], ["Ir", "2d", 0, 0, 0.5], ["O", "4g", 0.3123, 0, 0], ["O", "4h", 0.2794, 0, 0.5], ["O", "8n", 0, 0.1942, 0.2752]], "relaxed_in": "r²SCAN", "starting_structure": "a calculated one from the Alexandria database"}, "values": {"sites": {"Bi": {"Vzz_1e21_V_per_m2": 50.1, "asymmetry": 0.88, "Vzz_axis": "along b", "isotope": "209Bi", "quadrupole_coupling_size_MHz": 512, "highest_NQR_line_MHz": 79.6}, "Zn": {"Vzz_1e21_V_per_m2": -2.78, "asymmetry": 0.98, "isotope": "67Zn", "quadrupole_coupling_size_MHz": 8.2, "highest_NQR_line_MHz": 2.18}, "Ir": {"Vzz_1e21_V_per_m2": -14.6, "asymmetry": 0.94, "isotope": "191Ir", "quadrupole_coupling_size_MHz": 289, "highest_NQR_line_MHz": 164}, "O1": {"Vzz_1e21_V_per_m2": 11.7, "asymmetry": 0.84, "isotope": "17O", "quadrupole_coupling_size_MHz": 7.25, "highest_NQR_line_MHz": 1.97}, "O2": {"Vzz_1e21_V_per_m2": 1.34, "asymmetry": 0.43, "isotope": "17O", "quadrupole_coupling_size_MHz": 0.829, "highest_NQR_line_MHz": 0.241}, "O3": {"Vzz_1e21_V_per_m2": -7.97, "asymmetry": 0.77, "isotope": "17O", "quadrupole_coupling_size_MHz": 4.94, "highest_NQR_line_MHz": 1.36}}}, "ground_state": {"method": "r²SCAN", "program": "dft", "energy_above_hull_meV_per_atom": 81, "magnetic_order": "none"}, "notes_on_the_results": {"notes": ["The gradients are for atoms at rest. Vzz is the tensor's principal value of largest size. A coupling is the size of eQVzz/h, for the isotope's tabulated quadrupole moment Q (Stone, IAEA, INDC(NDS)-0833, 2021, and for Bi arXiv:2503.19488). A site's number counts its element's sites in the structure's order.", "By Löwdin's projections in the DFT code, Bi's p orbital along the axis of Vzz holds 0.52 electrons, and the two across it 0.56 each on average. These counts move charge from anions to cations, so they compare only between sites with like neighbours, and to about 0.03 electron. In our tests an imbalance of under 0.2 electron followed the gradient poorly.", "The gradient at Ir is less sure than the known error says.", "At Zn, Ir, O1, O2 and O3, a coarser mesh of k-points may change the gradient by up to a quarter, or by 0.04 × 10²¹ V/m² where it is small.", "Where the asymmetry is near 1, Vzz's sign and axis say little.", "The remaining notes are on the crystal's structure and ground state.", "The ground state's bands, in r²SCAN, touch or overlap only slightly, and that functional can close a real gap."]}, "run_times": {"this_property": ["r²SCAN single point with electric field gradients (12 atoms, 1,372 k-points): 42 s on 4 vCPUs (Intel Xeon).", "r²SCAN single point with electric field gradients on a coarser k-mesh as a check (12 atoms, 640 k-points): 39 s on 4 vCPUs (Intel Xeon).", "r²SCAN single point (12 atoms, 640 k-points): 29 s on 4 vCPUs (AMD EPYC).", "Together these used 7.3 vCPU-minutes."]}}